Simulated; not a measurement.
{"formula": "Ca2Zr3O8", "space_group": "C2/m", "property": "point defect", "of": {"defect": "Ca vacancy"}, "method": {"name": "HSE06 supercell at one k-point, with the atoms held where r²SCAN left them after a search in PBEsol, and corrected for its size", "program": "VASP 6.6.1, with our DFT code for the band gap and the permittivities, and pydefect 0.10.1 for the correction", "known_error": "This sort of defect wasn't checked systematically, but donors' levels deeper than 0.1 eV were 0.3 eV from measured ones on average, and anion vacancies' 0.5 eV; it binds localised holes less deeply than our study in r²SCAN, by up to 2 eV in the widest gaps."}, "notes": ["Charges from +4 to −2 were calculated, in a supercell of 65 atoms whose images lie 9.7 Å apart. There, at one mean-value k-point, away from Γ, VASP relaxed 47 defect structures with PBEsol, and then, with r²SCAN, the best at each charge that the defect held. A relaxation stops, often at its first step in the second functional, once it is predicted to gain under 4 meV more in the first or 8 meV in the second, and that gain is counted. One that runs out of steps may have up to 50 meV left. The size correction (after Kumagai and Oba) uses a static permittivity of 10.7 to 19.2 by axis.", "VASP then ran HSE06 on six of the defect's structures and on the perfect cell, with the atoms held. Those are the states that were stable in r²SCAN or might become so, and the hybrid hasn't tested any other charge. The valence-band top is the perfect cell's highest level, moved by r²SCAN's step from its k-point to the true top, and the gap of 5.4 eV is HSE06's by our DFT code.", "At a charge of 0 or above, the vacancy's holes can bond the anions around it in many ways. So further starting structures brought those anions together, or moved one towards the empty site. The most promising new structures, if any, were also relaxed in r²SCAN, and count where it finds them clearly lower. A still lower one isn't ruled out.", "Only the nearest neighbours are listed, so longer bonds may be left out.", "The remaining notes are on the crystal's structure and ground state.", "The gap in r²SCAN is typically 20 to 30% too narrow, by our tests."], "caution": "Some of these results are doubtful; see the notes after them.", "structure": {"cell": {"a": 11.301, "b": 6.514, "c": 5.422, "beta": 111.2}, "sites": [["Ca", "4i", 0.2799, 0, 0.849], ["Zr", "2a", 0, 0, 0], ["Zr", "4h", 0, 0.2639, 0.5], ["O", "4i", 0.1017, 0, 0.4138], ["O", "4i", 0.3968, 0, 0.5687], ["O", "8j", 0.1109, 0.2185, 0.8974]], "relaxed_in": "r²SCAN", "starting_structure": "a calculated one from the Open Quantum Materials Database"}, "values": {"host_band_gap_eV": 5.39, "stable_charges": [3, -2], "further_charges_may_be_stable": true, "transition_levels": [{"charges": "+3/-2", "above_valence_band_eV": 1.29, "below_conduction_band_eV": 4.11}]}, "ground_state": {"method": "r²SCAN", "program": "our DFT code", "energy_above_hull_meV_per_atom": 59, "magnetic_order": "none"}, "notes_on_the_results": {"notes": ["As the Fermi level rises through the gap, the defect's charge goes from +3 to −2. (+3/−2) lies 1.29 eV above the valence-band top and 4.11 eV below the conduction-band bottom. It takes more than one electron at once (negative U), and there the charge +2 lies 0.01 eV higher, +1 lies 0.20 eV higher, 0 lies 0.24 eV higher and −1 lies 0.14 eV higher.", "Counting from the valence-band top, the study from r²SCAN's energies, in the same gap, has (+3/−1) at 1.15 eV; (−1/−2) at 1.45 eV. That study's energy at a charge of −1 isn't plain r²SCAN's, whose self-interaction tends to spread a carrier. The trapped hole's energy is taken from its orbital, as calculated in the same structure without that carrier.", "At a charge of −2, its 6 nearest O (at first 2.35 to 2.49 Å away) move about 0.15 Å outwards. At a charge of +3, with one unpaired electron and 78% of the atoms' spin on two O, one O atom nearby moves 2.4 Å, into the empty site, and then has 2 O at 1.34 to 1.38 Å.", "At a charge of +2, HSE06 leaves a force of 2.3 eV/Å, net of any in the perfect cell, on an atom of a localised state that misses being stable by 0.01 eV, so that state might gain up to some tenths of an eV by relaxing. With self-interaction taken out, the study in r²SCAN traps a hole 1.45 eV from the valence-band top, at a charge of −1. Methods can differ by half an eV or more on such a carrier, even on one structure.", "The study in r²SCAN has these doubts, which the hybrid hasn't tested. With the Fermi level at the valence-band top, Zr on Ca's site and a distant vacancy of Zr together cost 3.1 eV less, so there this vacancy may turn into such a pair.", "HSE06 often makes so wide a gap too narrow, by a few tenths of an eV or, in the widest, by over 2 eV, so levels may lie further from one edge or both than is given, and one just inside the true gap may be missed.", "The remaining notes are on the crystal's structure and ground state.", "Learned potentials relaxed some other structures of this formula and put them higher, and DFT didn't calculate them, so one may still be lower."]}, "run_times": {"this_property": ["Our DFT code, r²SCAN single point (13 atoms, 60 k-points): 6 s on 4 vCPUs (Intel Xeon Platinum 8488C).", "Our DFT code, HSE06 single point with band energies (13 atoms, 30 k-points, bands at 6 k-points): 40 s on 16 vCPUs (AMD EPYC).", "Our DFT code, r²SCAN single point with band energies (13 atoms, 135 k-points, bands at 4 k-points): 13 s on 4 vCPUs (Intel Xeon 6975P-C).", "Our DFT code, r²SCAN DFPT Γ-point phonons, permittivity and Born charges with their ground state (13 atoms, 60 k-points, further k-points of its own for the field's response): 16 s on 16 vCPUs (AMD EPYC).", "pydefect, finite-size charge corrections, 55 runs: 1 to 5 s each on 4 vCPUs, summing to 2.2 min.", "Its runs, timed or not, include those on the perfect crystal, and the semilocal search for the defect's structures."]}}